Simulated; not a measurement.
{"property": "binding of a point defect to a dislocation", "host": "BAs", "host_structure": "zinc-blende", "dislocation": "30° Shockley partial", "burgers_vector": "1/6⟨112⟩, 1.95 Å long", "line": "⟨110⟩", "glide_plane": "{111}", "core": "As core", "form": "glide set, with its core atoms paired along the line", "defect": "interstitial Li", "series": ["Interstitials at the 30° Shockley partial (As core) in BAs, by defect", "Interstitial Li at the dislocations of BAs, by dislocation"], "definition": "The defect's energy in the perfect crystal less that at its best place found at the core, each over the same cell without it, so that a positive value means attraction. The defect is defined by the atoms added and removed, and may take any shape. The main value has the Fermi level at the middle of each method's own gap, and on each side the charge that HSE06 makes stable there, among those found. The cores' own bands keep their filling.", "cell": "A periodic cell of 576 atoms, 13.5 Å long along the line, has two straight dislocations of opposite sign, joined by a ribbon of intrinsic stacking fault. Each lies 16 Å from the nearest other, and the cell was strained to cancel its mean stress, except along the line. The two cores are chemically unlike, and can carry opposite charges, which shifts each one's electrostatic potential. One dislocation takes the defect.", "method": "Plane-wave PAW DFT in our DFT code, at 0 K, with no vibrations or spin–orbit coupling. Every run has a cutoff of 330 eV (the middle of its fade, and below the program's default for many elements), with our DFT code's larger frozen core for As, and Gaussian smearing of 0.01 eV. r²SCAN relaxed the structures, at its own lattice. The values in HSE06 and a dielectric-dependent r²SCAN hybrid (10.7% exact exchange, which is 1/ε∞ in r²SCAN) are single points on those. Each supercell's energy follows our DFT code's search for lower electronic states, magnetic ones included. The reference is a perfect supercell of 576 atoms with the same length along the line. Forces are under 0.02 eV/Å, at the k-point (¼, ¼, ¼). Charged cells have Kumagai and Oba's correction, with r²SCAN's static permittivity (a mean of 9.4), and the two cells are aligned by the potential at the atoms farthest from the cores. A charge counts only where our own test finds its carriers bound to the defect, and not spread through the cell or along a core. A carrier that only a hybrid's own relaxation would trap is missed.", "search": "At the core the learned potential PET-MAD made 96 relaxations, from unlike hollows and other places and from random leaps. At each charge of the main search another learned potential relaxed 76 starts. In 112 more in all, the interstitial had changed places with a near atom. DFT relaxed 22 structures: the lowest of those, and at other charges its own lowest and some with a bond opened, and some for their likeness to the crystal's best. The perfect crystal was searched likewise, with 5 in DFT.", "known_errors": "This kind of calculation missed its small check against measurements. In Si, r²SCAN binds neutral O 44% and neutral B 90% more strongly than measured, and neutral Au 53% more weakly, though measurements average over sites. A weaker check of sites, mostly against images of nitride alloys, passed with 9 of 10: in eight cases in GaN, AlN and diamond (four from one experiment) r²SCAN puts the solute on the observed side of the core, as its size alone would, and in GaN it picks the dislocation that gathers more Al, but not the one that gathers more Mg. Binding energies in other hosts, and the charge levels, are unchecked. In 15 repeats, a cell with 1.8 times the atoms changed r²SCAN's binding by 0.025 eV (3%) on average, and by up to 0.08 eV (20%) for a charged dopant in GaAs. In 5, a longer line changed it by 0.016 eV (1%) on average. In 29 random cases, two searches from different seeds, one twice as wide and neither with exchanges of atoms, gave main values within 0.05 eV in 25. For a vacancy and an interstitial in SiC they differed by 0.6 and 0.7 eV (19 and 66%). In 6 cases the energy at some charge differed by over 0.1 eV, so the other charges and the levels are less sure. On 67 bindings in 14 semiconductors, r²SCAN in VASP differed by 0.024 eV (2%) on average, and at most by 0.18 eV (43%), for Cu in InP. That leaves out five in which VASP ended in another spin state, and those in which it gave no value. In 58 tests of r²SCAN, PBEsol and RPBE on small cells, these settings gave forces within 0.5% of those at 600 eV with the default cores.", "doubts": ["A charged defect's binding here includes the electrostatic potential of a charged line, which depends on the distance to the other core, and in a real crystal on its screening.", "Some of these results are doubtful; see the notes after them."], "charge": {"at_the_core": -1, "in_the_perfect_crystal": 1}, "binding_energy_eV": {"r²SCAN": 1.13, "HSE06": 0.93, "dielectric-dependent r²SCAN hybrid": 1.09}, "agreement": "All find attraction. They span 0.20 eV, or 19% of their mean size.", "by_charge": {"+3": {"r²SCAN at the core": "leaves holes in a band", "r²SCAN in the perfect crystal": "not calculated"}, "+2": {"r²SCAN at the core": "leaves holes in a band", "r²SCAN in the perfect crystal": "not calculated"}, "+1": {"r²SCAN at the core": "4 B + 4 As at 2.29–2.64 Å, 0.0 μB", "r²SCAN in the perfect crystal": "4 B + 6 As at 2.12–2.45 Å, 0.0 μB", "binding_eV": {"r²SCAN": 0.22, "HSE06": 0.15}}, "0": {"r²SCAN at the core": "4 B + 4 As at 2.28–2.57 Å, 1.0 μB", "r²SCAN in the perfect crystal": "leaves electrons in a band"}, "−1": {"r²SCAN at the core": "5 B + 4 As at 2.26–2.81 Å, 0.0 μB", "r²SCAN in the perfect crystal": "leaves electrons in a band"}, "−2": {"r²SCAN at the core": "leaves electrons in a band", "r²SCAN in the perfect crystal": "not calculated"}, "−3": {"r²SCAN at the core": "leaves electrons in a band", "r²SCAN in the perfect crystal": "not calculated"}}, "charge_levels": {"about": "Transitions between the charges that count, in eV above the perfect crystal's valence edge, so with no shallow, hydrogen-like ones. HSE06 has only the charges that r²SCAN makes stable, or nearly so, in or near its gap, at the core or in the crystal. The core's are given only within the window in which the clean core stays neutral, as judged by the clean array's bands and by opening a bond to trap two carriers.", "r²SCAN": {"crystal's_gap": 1.4, "in_the_perfect_crystal": "none found", "window": [0.11, 0.7], "at_the_core": {"+1/−1": 0.24}, "binding_eV_with_the_Fermi_level_at_the_window's_ends": [0.22, 1.13]}, "HSE06": {"crystal's_gap": 1.84, "in_the_perfect_crystal": "none found", "window": [0.12, 1.16], "at_the_core": {"+1/−1": 0.53}, "binding_eV_with_the_Fermi_level_at_the_window's_ends": [0.15, 1.41]}}, "by_place": {"about": "r²SCAN's binding at each unlike place that it relaxed, with the charge +1 there and in the perfect crystal. It leaves out 2 where the defect didn't hold that charge or the other dislocation changed, which may be lower.", "columns": ["x from the core's middle (Å)", "y", "the clean site's volume (% over the crystal's)", "nearest atoms", "binding (eV)"], "rows": [[0.1, 0.5, 7.3, "4 B + 4 As at 2.29–2.64 Å", 0.22], [2.4, 3.5, 3.2, "4 B + 6 As at 2.12–2.53 Å", -0.01], [-0.1, -4.9, -2.3, "4 B + 6 As at 2.10–2.48 Å", -0.25], [1.9, -2.1, 1.4, "4 B + 6 As at 2.08–2.53 Å", -0.41]]}, "structures_in_r²SCAN": {"about": "Of the main states. Atoms are given in Å from the guest, with z along the line, and at the core y normal to {111}. The crystal's nearest neighbours are 2.07 Å apart. An interstitial's clean site is the six nearest atoms of the clean cell. A Löwdin charge depends on its basis, and suits only a comparison of the two places.", "clean_core": {"period_ang": 6.77, "in_6.77_ang_of_line": {"rings_of_3_4_5_or_7_atoms": {"5": 3}, "atoms_without_their_four_usual_neighbours": {"As bonded to 1 As and 3 B": 2}}, "shortest_and_longest_bonds_ang": {"B–As": [2.01, 2.19], "As–As": [2.6, 2.6]}, "least_and_greatest_bond_angle_deg": [93, 125]}, "at_the_core": {"ang_from_the_core's_middle": 0.3, "side": "level with its middle", "clean_site's_Voronoi_volume_percent_over_the_crystal's": 8.2, "electron's_potential_energy_at_the_clean_site_over_the_far_atoms'_eV": -0.5, "nearest_atoms": "5 B + 4 As at 2.26–2.81 Å", "host_atoms_that_moved_over_0.3_bonds": 2, "Lowdin_charge_e": 0.78, "moment_added_to_the_cell_muB": 0.0, "charge_correction_eV": 0.09, "atoms": ["Li 0.00 0.00 0.00", "B 1.68 -0.30 1.49", "B -1.84 -0.29 -1.34", "As -0.13 -1.17 -2.15", "As -0.07 -1.15 2.24", "B 0.43 2.44 -0.67", "B 1.70 -0.30 -1.95", "As 1.51 1.78 1.16", "As -1.63 1.81 -1.00", "B -1.88 -0.27 2.07", "As 2.68 -0.98 -0.22", "As -2.84 -0.98 0.35", "As 1.50 1.76 -2.26", "As -1.62 1.80 2.40", "B -0.08 -3.14 -1.67", "B -0.10 -3.13 1.77", "B 0.41 2.44 2.74", "B -2.60 2.52 0.70"]}, "in_the_perfect_crystal": {"nearest_atoms": "4 B + 6 As at 2.12–2.45 Å", "host_atoms_that_moved_over_0.3_bonds": 0, "Lowdin_charge_e": 0.77, "moment_added_to_the_cell_muB": 0.0, "charge_correction_eV": 0.09, "atoms": ["Li 0.00 0.00 0.00", "B 1.00 -0.71 1.73", "B 1.00 -0.71 -1.73", "B 0.00 2.12 0.00", "B -2.00 -0.71 0.00", "As 1.00 1.41 1.73", "As 1.00 1.41 -1.73", "As -2.00 1.41 0.00", "As -1.00 -1.42 -1.73", "As -1.00 -1.42 1.73", "As 2.00 -1.42 0.00"]}}, "notes_on_the_results": {"doubts": ["Atoms over two bonds from the defect moved by up to 0.8 Å, so the core has shifted or been rebuilt, and the value holds for one defect in each 14 Å of line.", "In r²SCAN the clean cell would itself take up charge at that Fermi level, so the neutral line isn't the true reference there."]}, "run_times": ["r²SCAN relaxation of the host alone in the dipole's cell, with a search for lower electronic states, in our DFT code (576 atoms): 33 s on one H100.", "a search of a defect's sites and shapes, with the learned potential PET-MAD, 2 runs (576 atoms): 397 to 600 s each on 16 vCPUs (AMD EPYC).", "r²SCAN relaxation of the defect in the dipole's cell, with a search for lower electronic states, in our DFT code, 22 runs (577 atoms): 21 to 57 s each on one H100.", "relaxations with a learned potential, and not DFT, 14 runs (577 atoms): 4 to 33 s each on one shared H100.", "r²SCAN relaxation of the host after the guest has left, in the dipole's cell, with a search for lower electronic states, in our DFT code, 2 runs (576 atoms): 24 to 26 s each on one H100.", "HSE06 single point of the defect in the dipole's cell, with a search for lower electronic states, in our DFT code, 3 runs (577 atoms): 35 to 36 s each on one H100.", "HSE06 single point of the host alone in the dipole's cell, with a search for lower electronic states, in our DFT code (576 atoms): 39 s on one H100.", "r²SCAN relaxation of carriers that the clean core traps, in the dipole's cell, with a search for lower electronic states, in our DFT code, 2 runs (576 atoms): 25 to 28 s each on one H100.", "HSE06 single point of carriers that the clean core traps, in the dipole's cell, with a search for lower electronic states, in our DFT code (576 atoms): 38 s on one H100.", "dielectric-dependent r²SCAN hybrid single point of the defect in the dipole's cell, with a search for lower electronic states, in our DFT code (577 atoms): 52 s on one H100.", "dielectric-dependent r²SCAN hybrid single point of the host alone in the dipole's cell, with a search for lower electronic states, in our DFT code (576 atoms): 48 s on one H100.", "r²SCAN relaxation of the host alone in the perfect supercell, with a search for lower electronic states, in our DFT code (576 atoms): 20 s on one H100.", "r²SCAN relaxation of the defect in the perfect supercell, with a search for lower electronic states, in our DFT code, 5 runs (577 atoms): 21 to 26 s each on one H100.", "HSE06 single point of the defect in the perfect supercell, with a search for lower electronic states, in our DFT code (577 atoms): 37 s on one H100.", "HSE06 single point of the host alone in the perfect supercell, with a search for lower electronic states, in our DFT code (576 atoms): 38 s on one H100.", "dielectric-dependent r²SCAN hybrid single point of the defect in the perfect supercell, with a search for lower electronic states, in our DFT code (577 atoms): 47 s on one H100.", "dielectric-dependent r²SCAN hybrid single point of the host alone in the perfect supercell, with a search for lower electronic states, in our DFT code (576 atoms): 47 s on one H100."]}